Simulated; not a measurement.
{"formula": "GdNiIn", "space_group": "P-62m", "property": "plasma frequency and Fermi velocity", "method": {"name": "r²SCAN", "program": "The DFT code and BoltzTraP2 26.3.1", "known_error": "In our tests on 28 metals, its plasma frequencies missed the measured ones by 13% in the median and were mostly too high, most of all in the magnets Fe and FeSn, at 1.7 and 2.6 times the measured."}, "notes": ["BoltzTraP2 interpolated the bands from 273 irreducible k-points. The sums over the Fermi surface are at 300 K, without spin–orbit coupling. The plasma frequency is Drude's, unscreened. All electrons are taken to have one mean free path λ, which isn't calculated. Correlations that make electrons heavier are left out.", "These are the figures of the magnetic order that is given, and can change much with that order.", "The remaining notes are on the crystal's structure and ground state.", "r²SCAN can choose the wrong magnetic order in a metal."], "values": {"plasma_frequency_eV": 3.68, "rms_fermi_velocity_1e5_m_per_s": 4.4, "resistivity_times_mean_free_path_1e-16_ohm_m2": 17.4, "lowest_plasma_frequency_eV": 3.1, "highest_plasma_frequency_eV": 4.62, "resistivity_times_mean_free_path_along_best_axis_1e-16_ohm_m2": 10.8, "resistivity_times_mean_free_path_along_worst_axis_1e-16_ohm_m2": 25.1, "spin_polarisation_of_current_percent": -6}, "structure": {"cell": {"a": 7.419, "c": 3.851}, "sites": [["Gd", "3f", 0.412, 0, 0], ["Ni", "1a", 0, 0, 0], ["Ni", "2d", "1/3", "2/3", 0.5], ["In", "3g", 0.7498, 0, 0.5]], "relaxed_in": "r²SCAN", "starting_structure": "a calculated one from the Open Quantum Materials Database"}, "ground_state": {"method": "r²SCAN", "program": "dft", "energy_above_hull_meV_per_atom": 0, "magnetic_order": "ferromagnetic"}, "notes_on_the_results": {"notes": ["The plasma frequency is 3.10 eV in the ab plane and 4.62 along c, with a root mean square of 3.68.", "The resistivity times λ is 25.1 × 10⁻¹⁶ Ω m² in the ab plane and 10.8 along c, with a harmonic mean of 17.4.", "The mean plasma frequency is 2.52 eV for the majority spin and 2.68 eV for the minority spin, which add in squares. In these sums the two spins have 0.27 and 0.27 states per eV and atom, with root-mean-square velocities of 4.26 and 4.53 × 10⁵ m/s. With one relaxation time, the current's spin polarisation is 6%, in favour of the minority spin."]}, "run_times": {"this_property": ["r²SCAN single point with band energies, 5 runs (9 atoms, 784 k-points, spin-polarised): from 31 s (bands at 56 k-points) to 61 s (bands at 320 k-points) on 16 vCPUs (AMD EPYC), summing to 3.9 min.", "BoltzTraP2, band interpolation and Boltzmann transport, 3 runs (9 atoms, 12 bands): from 10 s (56 irreducible k-points) to 12 s (273 irreducible k-points) on 4 vCPUs (AMD EPYC), summing to 32 s.", "Together these used 64 vCPU-minutes."]}}